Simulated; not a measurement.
{"formula": "Ba2AgAu3Al4", "space_group": "P-4m2", "property": "Bader charges", "method": {"name": "r²SCAN, with Bader's analysis of the density", "program": "our DFT code", "known_error": "In our tests on over 100 crystals, our DFT code's and VASP's mean charges of an element differed by 0.01 e in the median, and by about 0.3 e at most, in perchlorates, where our DFT code's match a calculation with all the electrons."}, "notes": ["Sites are numbered by element in the order of the structure's list, and are given only where an element's atoms differ by 0.05 e or more.", "A Bader charge is not an oxidation state: in a salt it's usually smaller, and in an alloy it also counts how the atoms share the space.", "Our own script averages the atoms' charges, and gives any maximum of the density on a bond between two like atoms of a non-metal or metalloid to those atoms.", "Electrons between the atoms, as in an electride, count as an atom's unless the density has a maximum there.", "The values leave out spin–orbit coupling."], "structure": {"cell": {"a": 4.646, "c": 10.575}, "sites": [["Ba", "2g", 0, 0.5, 0.2501], ["Ag", "1a", 0, 0, 0], ["Au", "1b", 0.5, 0.5, 0], ["Au", "2g", 0, 0.5, 0.6236], ["Al", "1c", 0.5, 0.5, 0.5], ["Al", "1d", 0, 0, 0.5], ["Al", "2g", 0, 0.5, 0.8775]], "relaxed_in": "r²SCAN", "starting_structure": "a calculated one from the Alexandria database"}, "values": {"mean_charges_e": {"Ba": 1.26, "Ag": -1.01, "Au": -2.23, "Al": 1.29}, "charges_of_unlike_sites_e": {"Au1": -1.75, "Au2": -2.46, "Al1": 1.38, "Al2": 1.39, "Al3": 1.2}, "mean_basin_volumes_Å3": {"Ba": 25.4, "Ag": 25.8, "Au": 34.4, "Al": 12.1}}, "ground_state": {"method": "r²SCAN", "program": "our DFT code", "energy_above_hull_meV_per_atom": 51, "magnetic_order": "none"}, "run_times": {"this_property": ["Our DFT code, r²SCAN single point with Bader charges (10 atoms, 384 k-points): 48 s on 4 vCPUs (AMD EPYC)."]}}